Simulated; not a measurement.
{"formula": "Ni2PdPtTe6", "space_group": "R3", "property": "electric field gradients and quadrupole couplings", "method": {"name": "r²SCAN", "program": "our DFT code", "known_error": "These runs use our DFT code's usual PAW data, as the ground state did."}, "notes": ["The gradients are for atoms at rest. Vzz is the tensor's principal value of largest size. A coupling is the size of eQVzz/h, for the isotope's tabulated quadrupole moment Q (Stone, IAEA, INDC(NDS)-0833, 2021). A site's number counts its element's sites in the structure's order.", "Spin–orbit coupling is left out, which can move the gradients at and beside Pt and Te. In our tests it moved some heavy elements' by next to nothing, and Bi's in Bi₂Se₃ by over half.", "We haven't compared a gradient at Pt with measurement, so the known error doesn't cover it.", "The gradients are those of the magnetic state, whose order, uneven filling of the orbitals or slight distortion can give a site a gradient or an asymmetry that the structure's symmetry forbids. Where it makes a site's atoms differ, the largest is given. An NQR line leaves out the hyperfine field of that order, which would split it."], "caution": "Some of these results are doubtful; see the notes after them.", "structure": {"cell": {"a": 6.76, "c": 17.674}, "sites": [["Ni", "3a", 0, 0, 0], ["Ni", "3a", 0, 0, 0.499], ["Pd", "3a", 0, 0, 0.1987], ["Pt", "3a", 0, 0, 0.6965], ["Te", "9b", 0.0148, 0.3114, 0.0956], ["Te", "9b", 0.019, 0.7068, 0.5958]], "relaxed_in": "r²SCAN", "starting_structure": "a calculated one from the Alexandria database"}, "values": {"sites": {"Ni1": {"Vzz_1e21_V_per_m2": -0.01}, "Ni2": {"Vzz_1e21_V_per_m2": -0.21, "asymmetry": 0.0, "isotope": "61Ni", "quadrupole_coupling_size_MHz": 0.813, "highest_NQR_line_MHz": 0.407}, "Pd": {"Vzz_1e21_V_per_m2": 0.18, "asymmetry": 0.0, "isotope": "105Pd", "quadrupole_coupling_size_MHz": 2.89, "highest_NQR_line_MHz": 0.866}, "Pt": {"Vzz_1e21_V_per_m2": 3.3, "asymmetry": 0.0, "Vzz_axis": "along c"}, "Te1": {"Vzz_1e21_V_per_m2": -22.6, "asymmetry": 0.84}, "Te2": {"Vzz_1e21_V_per_m2": -22.6, "asymmetry": 0.96}}}, "ground_state": {"method": "r²SCAN", "program": "our DFT code", "energy_above_hull_meV_per_atom": 84, "magnetic_order": "ferrimagnetic", "kind_of_order_is_decided_in_this_method": false}, "notes_on_the_results": {"notes": ["By Löwdin's projections in our DFT code, Pt's d orbitals hold 8.95 electrons, and dxy + dx²−y² − (dxz + dyz)/2 − dz² is −0.03, with z along the axis of Vzz. These counts move charge from anions to cations, so they compare only between sites with like neighbours, and to about 0.03 electron. A positive imbalance makes Vzz more positive, but uneven p orbitals, which aren't counted, often outweigh it.", "The gradient at Pd and Pt is what is left of large parts that cancel. In our repeats of gradients over 0.3 × 10²¹ V/m² that passed our other checks, our DFT code's and VASP's sizes differed by over a quarter at 3 of 36 sites of Pd.", "The gradient at Ni1 and Ni2 is less sure than the known error says. In our repeats of gradients over 0.3 × 10²¹ V/m² that passed our other checks, our DFT code's and VASP's sizes differed by over a quarter at 17 of 48 sites of Ni, against 4% of the sites of most other elements.", "At Ni1, Ni2, Pd, Te1 and Te2, a coarser mesh of k-points may change the gradient by up to a quarter, or by 0.04 × 10²¹ V/m² where it is small.", "At Ni1 the asymmetry comes out as 0.00, and 61Ni's coupling and highest NQR line as 0.058 and 0.029 MHz. Only Vzz is given as a value, and it shows only that the gradient is near zero, since in a metal so small a one may be mostly the k-mesh's noise.", "Where the asymmetry is near 1, Vzz's sign and axis say little.", "The remaining notes are on the crystal's structure and ground state.", "The magnetic order is undecided, since the lowest states are too close to rank with confidence. Its opposed Ni moments are equal, as in an antiferromagnet, and it counts as ferrimagnetic only because no symmetry relates their sites. Only some starts reach its moments, and DFT often gives such a metal moments that the real one lacks, so this one's may not be real."]}, "run_times": {"this_property": ["Our DFT code, r²SCAN single point with electric field gradients (10 atoms, 12×12×12 k-mesh, spin-polarised): 5.1 min on 16 vCPUs (Intel Xeon).", "Our DFT code, r²SCAN single point with electric field gradients on a coarser k-mesh as a check (10 atoms, 10×10×10 k-mesh, spin-polarised): 4.2 min on 16 vCPUs (Intel Xeon).", "Our DFT code, r²SCAN single point (10 atoms, 432 k-points, spin-polarised): 3.7 min on 16 vCPUs (Intel Xeon).", "Together these used 3.5 vCPU-hours."]}}